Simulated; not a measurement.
{"formula": "InI2F", "space_group": "Immm", "property": "spin–orbit splittings at the band edges", "method": {"name": "r²SCAN with spin–orbit coupling", "program": "dft", "known_error": "In our tests on 11 semiconductors with no atom heavier than tellurium, r²SCAN's split-off energies were typically 5% under the measured ones (in Carrier and Wei, arXiv:cond-mat/0403409), while its gaps are usually too narrow, and its spin splittings have had only one test against measurement (Sakano et al., arXiv:1205.3005)."}, "notes": ["The bands, and so the gap, were made self-consistent with spin–orbit coupling, with no atom moved.", "The crystal has an inversion, which with time reversal keeps every level twofold, so no band's spins are split.", "Coordinates of k are in the reciprocal axes of the conventional cell.", "The remaining notes are on the crystal's structure and ground state.", "The gap of a halide in r²SCAN+rVV10 is typically 25 to 35% too narrow, by our tests.", "With spin–orbit coupling a gap in r²SCAN+rVV10 is usually too narrow, so it needn't be nearer the real one than the gap without."], "structure": {"cell": {"a": 4.101, "b": 4.261, "c": 13.988}, "sites": [["In", "2a", 0, 0, 0], ["I", "4j", 0.5, 0, 0.1449], ["F", "2d", 0.5, 0, 0.5]], "relaxed_in": "r²SCAN+rVV10", "starting_structure": "a calculated one from the Alexandria database"}, "values": {"r²SCAN_gap_without_the_coupling_eV": 1.65, "r²SCAN_gap_with_the_coupling_eV": 1.5, "valence_top_at": "zone-boundary point k = (0, 0, 1)", "conduction_bottom_at": "near k = (0.42, 0, 1)", "valence_spin_splitting_meV": 0, "valence_spin_splitting_coefficient_α_eV_Å": 0, "conduction_spin_splitting_meV": 0, "conduction_spin_splitting_coefficient_α_eV_Å": 0}, "ground_state": {"method": "r²SCAN+rVV10", "program": "dft", "energy_above_hull_meV_per_atom": 22, "magnetic_order": "none"}, "notes_on_the_results": {"notes": ["Without the coupling, neither edge is a threefold level that lies clear of the other bands, so no split-off energy is given."]}, "run_times": {"this_property": ["r²SCAN single point, 2 runs (4 atoms): 5 s (72 k-points) and 11 s (336 k-points) on 4 vCPUs (Intel Xeon).", "r²SCAN single point with band energies, 2 runs (4 atoms, 72 k-points): 6 s (bands at 15 k-points) and 7 s (bands at 94 k-points) on 4 vCPUs (Intel Xeon).", "r²SCAN+SOC single point with band energies (4 atoms, 72 k-points, with a search for the band edges over many further k-points): 8 s on 16 vCPUs (Intel Xeon).", "Together these used 4.1 vCPU-minutes."]}}